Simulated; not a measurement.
{"formula": "Cu2MgSiSe4", "space_group": "Pmn2_1", "property": "second-order optical susceptibility", "method": {"name": "r²SCAN perturbation theory to third order, for the electrons at low frequency with the ions held", "program": "The DFT code, with our own scripts for the figures over directions", "known_error": "In our tests on CdTe, ZnGeP₂, GaAs and ZnO, whose gaps in r²SCAN are under 1.5 eV, the largest entries were 1.2, 1.2, 1.35 and 3.2 times those measured with infrared light (ZnO's by Zu et al., arXiv:2304.14532), and a smaller entry was far rougher."}, "notes": ["The response has local fields but no excitons, and keeps r²SCAN's own gap, which is about 1.3 eV on its k-mesh, though a mesh can miss the band edges.", "d is half of χ⁽²⁾, in Voigt's notation with x, y and z along a, b and c. Symmetry, and Kleinman's at low frequency, gives the entries that aren't listed, and all change sign in the inverted crystal.", "A powder's d is Kurtz and Perry's root mean square over orientations, which ignores phase matching. The largest d is a size, without its sign.", "Where copper's 3d shell is filled, it lies too high in r²SCAN, which tends to make the gap far too narrow, so the electrons' response may be several times too large.", "The remaining notes are on the crystal's structure and ground state.", "r²SCAN puts Cu's and Ag's filled d levels too high, so such a compound's gap is typically 0.6 to 1.1 eV too narrow, and can close."], "structure": {"cell": {"a": 7.955, "b": 6.782, "c": 6.514}, "sites": [["Cu", "4b", 0.2475, 0.1769, 0], ["Mg", "2a", 0, 0.3461, 0.4891], ["Si", "2a", 0, 0.6764, 0.9915], ["Se", "2a", 0, 0.3532, 0.887], ["Se", "2a", 0, 0.6966, 0.3441], ["Se", "4b", 0.2315, 0.8408, 0.8679]], "relaxed_in": "r²SCAN", "starting_structure": "a measured one from the Crystallography Open Database"}, "values": {"powder_d_pm_per_V": 6.9, "largest_d_with_pump_and_harmonic_polarised_alike_pm_per_V": 15.3, "light_polarised_for_that_d": "along c", "d_pm_per_V": {"d33": 15.3, "d32": -4.97, "d31": 2.0}, "refractive_indices_for_light_polarised": {"along a": 2.587, "along b": 2.684, "along c": 2.69}, "miller_ratio_pm_per_V": 0.031}, "ground_state": {"method": "r²SCAN", "program": "dft", "energy_above_hull_meV_per_atom": 14, "magnetic_order": "none"}, "notes_on_the_results": {"notes": ["Miller's ratio is the powder's d over the cube of the mean linear susceptibility. The run bounds its own numerical error at 0.66 pm/V in an entry of d."]}, "run_times": {"this_property": ["r²SCAN DFPT Raman tensors and χ⁽²⁾ with their ground state (16 atoms, 48 k-points, 800-point k-mesh for the field's response in a reduced basis): 2.0 h on 16 vCPUs (Intel Xeon)."]}}